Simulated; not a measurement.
{"formula": "AgBiSbS4", "space_group": "Imma", "property": "plasma frequency and Fermi velocity", "method": {"name": "r²SCAN+rVV10", "program": "The DFT code and BoltzTraP2 26.3.1", "known_error": "In our tests on 28 metals, its plasma frequencies missed the measured ones by 13% in the median and were mostly too high, most of all in the magnets Fe and FeSn, at 1.7 and 2.6 times the measured."}, "notes": ["BoltzTraP2 interpolated the bands from 102 irreducible k-points. The sums over the Fermi surface are at 300 K, without spin–orbit coupling. The plasma frequency is Drude's, unscreened. All electrons are taken to have one mean free path λ, which isn't calculated. Correlations that make electrons heavier are left out."], "values": {"plasma_frequency_eV": 1.94, "rms_fermi_velocity_1e5_m_per_s": 2.92, "resistivity_times_mean_free_path_1e-16_ohm_m2": 40.1, "lowest_plasma_frequency_eV": 1.78, "highest_plasma_frequency_eV": 2.07, "resistivity_times_mean_free_path_along_best_axis_1e-16_ohm_m2": 37.2, "resistivity_times_mean_free_path_along_worst_axis_1e-16_ohm_m2": 43.2}, "structure": {"cell": {"a": 7.714, "b": 7.975, "c": 11.218}, "sites": [["Ag", "4e", 0, 0.25, 0.6299], ["Bi", "4a", 0, 0, 0], ["Sb", "4c", 0.25, 0.25, 0.25], ["S", "8h", 0, 0.0162, 0.2523], ["S", "8i", 0.2471, 0.25, 0.4839]], "relaxed_in": "r²SCAN+rVV10", "starting_structure": "a calculated one from the Alexandria database"}, "ground_state": {"method": "r²SCAN+rVV10", "program": "dft", "energy_above_hull_meV_per_atom": 70, "magnetic_order": "none"}, "notes_on_the_results": {"notes": ["The plasma frequency is 2.07 eV along a, 1.96 along b and 1.78 along c, with a root mean square of 1.94. On their own k-mesh, these sums have 0.42 states per eV and atom at the Fermi level.", "The resistivity times λ is 37.2 × 10⁻¹⁶ Ω m² along a, 40.3 along b and 43.2 along c, with a harmonic mean of 40.1."]}, "run_times": {"this_property": ["r²SCAN+rVV10 single point with band energies, 3 runs (14 atoms, 5×5×5 k-mesh): from 18 s (bands at 102 k-points) to 20 s (bands at 46 k-points) on 16 vCPUs, summing to 57 s.", "BoltzTraP2, band interpolation and Boltzmann transport, 2 runs (14 atoms, 3 bands): 2 s (46 irreducible k-points) and 2 s (102 irreducible k-points) on 4 vCPUs (AMD EPYC).", "Together these used 15 vCPU-minutes."]}}